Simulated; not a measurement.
{"formula": "C9H7BrCl3N3", "space_group": "P2_1", "property": "effective masses", "method": {"name": "r²SCAN+rVV10 without spin–orbit coupling or phonons, as the bare bands' conductivity masses, averaged over each edge's carriers at 300 K", "program": "The DFT code and BoltzTraP2 26.3.1"}, "notes": ["A carrier's mass is the harmonic mean over directions.", "The distance to the next band is the least at one k-point, among the states within 0.1 eV of the edge.", "Values are capped at 50 mₑ. A heavier mass is only rough, and the interpolation's noise can make it far too light.", "Coordinates of k are in the reciprocal axes of the conventional cell.", "The remaining notes are on the crystal's structure and ground state.", "In a crystal of molecules, the gap in r²SCAN+rVV10 was typically 35 to 45% narrower than by G₀W₀ in our tests."], "caution": "Some of these results are doubtful; see the notes after them.", "structure": {"cell": {"a": 9.46, "b": 6.7, "c": 9.674, "beta": 110.42}, "sites": [["C", "2a", -0.0066, 0.0025, 0.2613], ["C", "2a", 0.0083, 0.003, 0.4094], ["C", "2a", 0.0419, 0.5041, 0.3783], ["C", "2a", 0.1147, 0.0037, 0.7045], ["C", "2a", 0.1391, 0.0007, 0.2566], ["C", "2a", 0.1558, 0.5041, 0.3038], ["C", "2a", 0.1837, 0, 0.1244], ["C", "2a", 0.2187, 0.0028, 0.6355], ["C", "2a", 0.3872, 0.0037, 0.7145], ["H", "2a", 0.1036, 0.5141, 0.1842], ["H", "2a", 0.2238, 0.3685, 0.3322], ["H", "2a", 0.1488, 0.1386, 0.0618], ["H", "2a", 0.1531, 0.0046, 0.8233], ["H", "2a", 0.1303, 0.8757, 0.0516], ["H", "2a", 0.2339, 0.6283, 0.3441], ["H", "2a", 0.3054, -0.0145, 0.1559], ["N", "2a", 0.0933, 0.5042, 0.5241], ["N", "2a", 0.1646, 0.0019, 0.4851], ["N", "2a", 0.2441, 0.0004, 0.393], ["Br", "2a", 0.1903, 0.5038, 0.895], ["Cl", "2a", 0.4336, 0.0074, 0.9093], ["Cl", "2a", 0.4664, 0.221, 0.6636], ["Cl", "2a", 0.4678, 0.7843, 0.6681]], "relaxed_in": "r²SCAN+rVV10", "starting_structure": "a measured one from the Crystallography Open Database"}, "values": {"electron_mass_mₑ": 2.6, "electron_masses_by_direction_mₑ": {"along a": 1.1, "along b": 6.0, "normal to the ab plane": 20}, "electron_density_of_states_mass_mₑ": 4.0, "effective_density_of_conduction_states_at_300_K_per_cm3": 2e+20, "conduction_bottom_at": "Γ", "distance_to_the_next_conduction_band_eV": 0.17, "hole_mass_mₑ": 6.5, "hole_masses_by_direction_mₑ": {"along b": 2.3, "at 4° from a": 37, "at 4° from the normal to the ab plane": "over 50"}, "hole_density_of_states_mass_mₑ": 7.6, "effective_density_of_valence_states_at_300_K_per_cm3": 5.3e+20, "valence_top_at": "zone-boundary point k = (0, 0, 0.5)", "distance_to_the_next_valence_band_eV": 0.13}, "ground_state": {"method": "r²SCAN+rVV10", "program": "dft", "energy_above_hull_meV_per_atom": 326, "magnetic_order": "none"}, "notes_on_the_results": {"notes": ["The valence band comes within 0.02 eV of its top at Γ too.", "Holes, whose edge lies at the zone-boundary point k = (0, 0, 0.5): 2.32 mₑ along b, 37.0 at 4° from a and 180 at 4° from the normal to the ab plane, with a harmonic mean of 6.48. Their band comes within 0.02 eV of that edge at Γ, where the gap counts as direct. Their density-of-states mass, with all bands and valleys, is 7.64 mₑ. At the edge's own wavevector, the next band lies 0.40 eV lower. Among the states within 0.1 eV of the edge, that vertical distance falls to about 0.13 eV.", "The remaining notes are on the crystal's structure and ground state.", "Its volume ends 6% smaller than in the measured structure from which it began. The calculation leaves out thermal and zero-point expansion."], "on_the_method": {"known_error": "We have no test on crystals of molecules or on bands as narrow as its holes', whose masses depend strongly on the functional, and whose real carriers often hop as small polarons."}}, "run_times": {"this_property": ["r²SCAN+rVV10 single point with band energies, 6 runs (46 atoms, 24 k-points): from 11 s (bands at 1 k-point) to 84 s (bands at 320 k-points) on 16 vCPUs, summing to 4.9 min.", "BoltzTraP2, band interpolation and Boltzmann transport (46 atoms, 4 bands, 476 irreducible k-points): 4 s on 4 vCPUs (AMD EPYC).", "Together these used 78 vCPU-minutes."]}}